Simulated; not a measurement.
{"formula": "Y7Pt3", "space_group": "P6_3mc", "property": "Bader charges", "method": {"name": "r²SCAN, with Bader's analysis of the density", "program": "our DFT code", "known_error": "In our tests on over 100 crystals, our DFT code's and VASP's mean charges of an element differed by 0.01 e in the median, and by about 0.3 e at most, in perchlorates, where our DFT code's match a calculation with all the electrons."}, "notes": ["Sites are numbered by element in the order of the structure's list, and are given only where an element's atoms differ by 0.05 e or more.", "A Bader charge is not an oxidation state: in a salt it's usually smaller, and in an alloy it also counts how the atoms share the space.", "Our own script averages the atoms' charges, and gives any maximum of the density on a bond between two like atoms of a non-metal or metalloid to those atoms.", "Electrons between the atoms, as in an electride, count as an atom's unless the density has a maximum there.", "The values leave out spin–orbit coupling.", "The remaining notes are on the crystal's structure and ground state.", "r²SCAN can give a metal moments that are too large, or that the real one lacks, and can choose the wrong order."], "structure": {"cell": {"a": 9.905, "c": 6.345}, "sites": [["Y", "2b", "1/3", "2/3", 0], ["Y", "6c", 0.1268, 0.8732, 0.1865], ["Y", "6c", 0.4605, 0.5395, 0.5106], ["Pt", "6c", 0.1895, 0.8105, 0.7676]], "relaxed_in": "r²SCAN", "starting_structure": "a calculated one from the Materials Project"}, "values": {"mean_charges_e": {"Y": 1.2, "Pt": -2.81}, "charges_of_unlike_sites_e": {"Y1": 1.19, "Y2": 1.36, "Y3": 1.05}, "mean_basin_volumes_Å3": {"Y": 21.8, "Pt": 39.1}}, "ground_state": {"method": "r²SCAN", "program": "our DFT code", "energy_above_hull_meV_per_atom": 15, "magnetic_order": "ferromagnetic"}, "run_times": {"this_property": ["Our DFT code, r²SCAN single point with Bader charges (20 atoms, 200 k-points, spin-polarised): 96 s on 16 vCPUs (AMD EPYC)."]}}